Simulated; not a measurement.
{"formula": "Mn7SnN2", "space_group": "P4/mmm", "property": "orbital make-up of the electronic states", "method": {"name": "r²SCAN, with Löwdin's projections of the states", "program": "our DFT code", "known_error": "In our tests on 61 crystals, our DFT code and VASP agreed within 0.05 eV on a centre and 1 point on a share nine times in ten, but another choice of orbitals often changes a share by 10 to 60% of itself, and typically moves a centre by 0.1 eV, or by 0.3 for an early metal's d and 0.7 for a metal's p."}, "notes": ["Our DFT code projects the states on free atoms' orbitals, made orthogonal by Löwdin's method, and our own script averages over energy, so counts and shares are approximate.", "A shell's centre is the mean energy of the middle 80% of its filled states, over all its element's atoms, and its marks are the means around their 10% and 90% points. Its count includes its share of the bonds, so a formally empty shell has one too.", "What a shell has below the lowest energy that is counted, as in the 2s bands of N, O and F, is left out, so its count can be short.", "Energies are from the Fermi level, and states are counted down to −12 eV, or −17 for Sn 5s. A shell may have gaps between its marks, so its centre is a mean and needn't be a level. Weight in a distant band can pull a mark far out, and the centre too.", "Densities of states are of both spins, and are converged to about 5%, except beside narrow peaks and in dips. Those at the Fermi level are averaged over about 0.1 eV, so beside a steep edge they take in its tail.", "The rest of the states lies in shells that aren't named, such as most elements' outer s, or in no orbital, as between the atoms. Most metals' empty p shells aren't projected on, so their neighbours' counts and shares take in part of that weight.", "These states are calculated without spin–orbit coupling, which would split Sn 5p.", "The remaining notes are on the crystal's structure and ground state.", "r²SCAN can give a metal moments that are too large, or that the real one lacks, and can choose the wrong order.", "r²SCAN's large moments on Mn made several metals' volumes over 5% too large in our tests."], "values": {"filled_shells": {"Mn 3d": {"electrons_per_atom": 5.6, "centre_eV": -3.28, "lower_mark_eV": -5.5, "upper_mark_eV": -1.1}, "Sn 5s": {"electrons_per_atom": 1.6, "centre_eV": -8.37, "lower_mark_eV": -9.8, "upper_mark_eV": -2.9}, "Sn 5p": {"electrons_per_atom": 3.5, "centre_eV": -3.54, "lower_mark_eV": -6.5, "upper_mark_eV": -0.8}, "N 2p": {"electrons_per_atom": 4.4, "centre_eV": -6.06, "lower_mark_eV": -7.6, "upper_mark_eV": -2.6}}, "states_at_the_fermi_level_per_eV_per_atom": 0.47, "mean_states_per_eV_per_atom_in_ranges_from_the_fermi_level": {"−1.5 to 0 eV": 0.48, "−0.3 to 0 eV": 0.49, "0 to 0.3 eV": 0.57, "0 to 1.5 eV": 0.76}, "shares_at_the_fermi_level_percent": {"Mn 3d": 76, "Sn 5p": 6, "N 2p": 3, "the rest": 13}, "states_at_the_fermi_level_per_eV_per_atom_of_its_element": {"Mn 3d": 0.52, "Sn 5s": 0.019, "Sn 5p": 0.3, "N 2p": 0.082}}, "structure": {"cell": {"a": 4.038, "c": 8.062}, "sites": [["Mn", "1a", 0, 0, 0], ["Mn", "1b", 0, 0, 0.5], ["Mn", "1c", 0.5, 0.5, 0], ["Mn", "4i", 0, 0.5, 0.2353], ["Sn", "1d", 0.5, 0.5, 0.5], ["N", "2g", 0, 0, 0.2442]], "relaxed_in": "r²SCAN", "starting_structure": "a calculated one from the Alexandria database"}, "ground_state": {"method": "r²SCAN", "program": "our DFT code", "energy_above_hull_meV_per_atom": 0, "magnetic_order": "ferrimagnetic"}, "notes_on_the_results": {"notes": ["Within 1.5 eV of the Fermi level the density of states, per eV and atom and averaged over about 0.1 eV, is highest (1.32) at the upper end of that range. Within 1.5 eV of the Fermi level it is lowest (0.41) at −0.80 eV."]}, "run_times": {"this_property": ["Our DFT code, r²SCAN single point with density of states (10 atoms, 405 k-points, 2,048-point k-mesh for the density of states, spin-polarised): 33 s on 16 vCPUs (AMD EPYC)."]}}